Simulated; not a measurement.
{"formula": "Bi5Ga3Cl12", "space_group": "R-3c", "property": "lattice thermal conductivity", "of": {"temperature_K": 600}, "method": {"name": "the phonons' Boltzmann equation with three-phonon, four-phonon and isotope scattering, and wave-like tunnelling between branches, on forces from r²SCAN+rVV10", "program": "The DFT code, phono3py 4.13 and FourPhonon 1.3, with our own scripts for the force constants", "known_error": "In our tests near 300 K, some in PBEsol, crystals that were too anharmonic for this method or had imaginary modes came out at 0.3 to 4 times the measured value."}, "notes": ["An element's sites are numbered in the order in which the structure lists them.", "Wavevectors q are in the reciprocal axes of the conventional cell.", "The vibrations are calculated without spin–orbit coupling, which can shift them with such heavy atoms.", "The remaining notes are on the crystal's structure and ground state.", "A measured crystal that otherwise matches it is reported with a distortion to a lower symmetry, which the calculated one lacks.", "Without spin–orbit coupling, the gap in r²SCAN+rVV10 of a compound of Pb, Bi or Po can be far wider than the real one, as it is in PbTe and Bi₂Te₃.", "With spin–orbit coupling a gap in r²SCAN+rVV10 is usually too narrow, so it needn't be nearer the real one than the gap without."], "caution": "Some of these results are doubtful; see the notes after them.", "values": {"conductivity_W_per_m_K": null}, "structure": {"cell": {"a": 11.753, "c": 29.934}, "sites": [["Bi", "12c", 0, 0, 0.1714], ["Bi", "18e", 0.1606, 0, 0.25], ["Ga", "18e", 0.5256, 0, 0.25], ["Cl", "36f", 0.0046, 0.4226, 0.1902], ["Cl", "36f", 0.0558, 0.2169, 0.4095]], "relaxed_in": "r²SCAN+rVV10", "starting_structure": "a calculated one from the Materials Project"}, "ground_state": {"method": "r²SCAN+rVV10", "program": "dft", "energy_above_hull_meV_per_atom": 0, "magnetic_order": "none"}, "notes_on_the_results": {"notes": ["The conductivity isn't settled, since at 600 K the calculated widths of its phonons are on average 31.5% of their frequencies, counting none as over 100%, and we trust this perturbation theory only up to 8%. Without four-phonon scattering, whose calculated rates are unsure once they are so high, the mean width would be 13.7%. The fitted force constants give no imaginary phonon.", "The solution itself came to 0.25 W/(m K), as a mean over directions. That and the figures below may be far off, and count as no values. In our tests, crystals that were too anharmonic mostly came out at 0.4 to 0.9 times their measured conductivities, but CuI at 4 times. The force constants were fitted to the forces in 36 randomly displaced supercells, with Born charges found by perturbation theory with r²SCAN.", "By direction, the solution came to 0.23 W/(m K) in the plane of a and b, and 0.27 along c.", "The heat capacity is 1.37 MJ/(m³ K). In displacements as large as classical thermal motion's, the cubic forces are 29% of the harmonic ones. The strongest bonds set that figure, which says little of a loosely held atom. Over all the modes, most of which carry little heat, the phonons' widths are on average 31.5% of their frequencies, and would be 13.7% without four-phonon scattering. Four-phonon collisions make 43% of the scattering of those that carry the heat.", "Half of the heat is carried by phonons below 20 cm⁻¹, and nine tenths below 81, in a spectrum that reaches 391 and whose widest gap runs from 170 to 337. Half is carried by free paths of over 0.67 nm, in modes that hold 0.82% of the heat capacity. Half is carried by phonons that are faster than 0.77 km/s, and half by those that live longer than 0.77 ps. These medians follow whichever modes still carry the heat, so more scattering can raise them.", "By frequency, in steps of 20 cm⁻¹ from zero, the shares of the heat are 49, 23, 11, 7, 3, 1 and 2%, with 4% above 140. By branch, counted from the lowest at each wavevector, the first 6 carry 13, 19, 5, 2, 7 and 2%, and the other 114 together 52%.", "These are the 8 modes with the largest shares of the heat on this mesh of 225 wavevectors, each with its number of equivalent wavevectors, its frequency, speed and lifetime, and their joint share: branch 2 at q = (1/5, 0, 0), ×6, 9 cm⁻¹, 1.2 km/s, 4.3 ps, 7.9%; branch 1 at q = (0, 1/5, 1/3), ×6, 9 cm⁻¹, 1.3 km/s, 4.0 ps, 6.3%; branch 2 at q = (0, 1/5, 1/3), ×6, 10 cm⁻¹, 1.2 km/s, 3.2 ps, 4.3%; branch 2 at q = (1/5, 0, 1/3), ×6, 9 cm⁻¹, 1.3 km/s, 2.5 ps, 4.0%; branch 3 at q = (0, 0, 1/3), ×2, 9 cm⁻¹, 2.4 km/s, 2.8 ps, 3.2%; branch 7 at q = (0, 1/5, 1/3), ×6, 21 cm⁻¹, 1.9 km/s, 0.69 ps, 2.2%; branch 10 at q = (1/5, 1/5, 0), ×6, 27 cm⁻¹, 1.5 km/s, 1.2 ps, 2.1%; branch 7 at q = (1/5, 0, 0), ×6, 17 cm⁻¹, 1.7 km/s, 0.60 ps, 1.9%. The modes nearest Γ also stand for the longer waves that the mesh misses, so their shares, and those of the lowest frequencies, depend on the mesh. The four-phonon rates are sampled at random, so the lifetime and share of a mode that is scattered mostly that way can be far off.", "It would be 8% higher without four-phonon scattering, the same with one isotope of each element, and the same by relaxation times, which treat every collision as resisting the flow. Tunnelling between modes gives 93% of it, or 0.23 W/(m K), which is left out of the shares of the heat above. In grains of 100 nm, whose walls scatter every phonon, it is 0.25 W/(m K), or 100% as much. That includes 0.23 W/(m K) of tunnelling, which was calculated again with the walls' scattering added to the modes' widths. Of the heat in those grains, tunnelling aside, half is carried below 20 cm⁻¹ and nine tenths below 82, and the lowest three branches carry 36%. With tunnelling, the conductivity within such a grain is 0.23 W/(m K) along a, 0.23 along b and 0.27 along c. Tunnelling isn't calculated again for the mean values without four-phonon scattering and with one isotope of each element, but is held at 0.23 W/(m K).", "By the fitted force constants, the lowest optical mode at Γ is 15 cm⁻¹, with 92% of its kinetic energy on Bi (64% on Bi1 and 29% on Bi2); and the lowest mode of the waves that double the cell, at q = (0, 1/2, 1), is 12 cm⁻¹, with 93% of its kinetic energy on Bi (64% on Bi1 and 29% on Bi2). Under 40 cm⁻¹ the fit can be off by tens of cm⁻¹, and can hide a weak instability. A mode can be low because its atoms are heavy, so these shares needn't show which atom is held most loosely.", "At 600 K its phonons are strongly damped. Heat then also shifts their frequencies, which is left out, and can change the value by a third or more.", "A separate calculation of its harmonic spectrum, by frozen waves, found no imaginary mode at its own wavevectors.", "The remaining notes are on the crystal's structure and ground state.", "The ground state's band edges weren't searched for again with spin–orbit coupling, so its gap with that may be too wide."]}, "run_times": {"this_property": ["Drawing of randomly displaced supercells: 3 s on 4 vCPUs (AMD EPYC).", "r²SCAN+rVV10 single point, 40 runs: from 11 s (120 atoms, 1 k-point) to 87 s (200 atoms, 1 k-point) on 16 vCPUs, summing to 27 min.", "r²SCAN DFPT permittivity and Born charges with their ground state (40 atoms, 16 k-points, further k-points of its own for the field's response): 58 s on 16 vCPUs (Intel Xeon).", "phono3py and FourPhonon, phonon Boltzmann transport with three-phonon scattering and randomly sampled four-phonon processes, after a fit of force constants to given forces (40 atoms, 225 three-phonon q-points): 12 min on 16 vCPUs (AMD EPYC).", "Together these used 11 vCPU-hours."]}}